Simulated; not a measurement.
{"formula": "Th2Al", "space_group": "I4/mcm", "property": "orbital make-up of the electronic states", "method": {"name": "r²SCAN, with Löwdin's projections of the states", "program": "our DFT code", "known_error": "In our tests on 61 crystals, our DFT code and VASP agreed within 0.05 eV on a centre and 1 point on a share nine times in ten, but another choice of orbitals often changes a share by 10 to 60% of itself, and typically moves a centre by 0.1 eV, or by 0.3 for an early metal's d and 0.7 for a metal's p."}, "notes": ["Our DFT code projects the states on free atoms' orbitals, made orthogonal by Löwdin's method, and our own script averages over energy, so counts and shares are approximate.", "A shell's centre is the mean energy of the middle 80% of its filled states, over all its element's atoms, and its marks are the means around their 10% and 90% points. Its count includes its share of the bonds, so a formally empty shell has one too.", "Energies are from the Fermi level, and states are counted down to −12 eV, or −17 for Th 6d and Al 3p. A shell may have gaps between its marks, so its centre is a mean and needn't be a level. Weight in a distant band can pull a mark far out, and the centre too.", "Densities of states are of both spins, and are converged to about 5%, except beside narrow peaks and in dips. Those at the Fermi level are averaged over about 0.1 eV, so beside a steep edge they take in its tail.", "The rest of the states lies in shells that aren't named, such as most elements' outer s, or in no orbital, as between the atoms. Most metals' empty p shells aren't projected on, so their neighbours' counts and shares take in part of that weight.", "The d shell of Th is wide enough to take in part of the neighbours' states, so its weight in the filled states and at the Fermi level can be too high.", "The f shell of Th is empty in the free atom, so its count is mixed in from other states, and its weight in the filled states and at the Fermi level depends much on the projection.", "These states are calculated without spin–orbit coupling, which would split Th 5f and Th 6d."], "structure": {"cell": {"a": 7.733, "c": 5.665}, "sites": [["Th", "8h", 0.1582, 0.6582, 0], ["Al", "4a", 0, 0, 0.25]], "relaxed_in": "r²SCAN", "starting_structure": "a calculated one from the Materials Project"}, "values": {"filled_shells": {"Th 6d": {"electrons_per_atom": 3.0, "centre_eV": -1.4, "lower_mark_eV": -3.7, "upper_mark_eV": -0.3}, "Th 5f": {"electrons_per_atom": 0.4, "centre_eV": -0.92, "lower_mark_eV": -2.5, "upper_mark_eV": -0.2}, "Al 3p": {"electrons_per_atom": 2.0, "centre_eV": -1.95, "lower_mark_eV": -4.6, "upper_mark_eV": -0.5}}, "states_at_the_fermi_level_per_eV_per_atom": 0.95, "mean_states_per_eV_per_atom_in_ranges_from_the_fermi_level": {"−1.5 to 0 eV": 1.23, "−0.3 to 0 eV": 0.97, "0 to 0.3 eV": 0.86, "0 to 1.5 eV": 1.3}, "shares_at_the_fermi_level_percent": {"Th 6d": 56, "Th 5f": 16, "Al 3p": 15, "the rest": 12}, "states_at_the_fermi_level_per_eV_per_atom_of_its_element": {"Th 6d": 0.79, "Th 5f": 0.23, "Al 3p": 0.44}}, "ground_state": {"method": "r²SCAN", "program": "our DFT code", "energy_above_hull_meV_per_atom": 0, "magnetic_order": "none"}, "notes_on_the_results": {"notes": ["Within 1.5 eV of the Fermi level the density of states, per eV and atom and averaged over about 0.1 eV, is highest (2.17) at +1.45 eV. Within 1.5 eV of the Fermi level it is lowest (0.83) at +0.15 eV."]}, "run_times": {"this_property": ["Our DFT code, r²SCAN single point with density of states (6 atoms, 8×8×8 k-mesh, 15×15×15 k-mesh for the density of states): 14 s on 16 vCPUs (AMD EPYC)."]}}